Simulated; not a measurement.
{"formula": "HgP2", "space_group": "P4_32_12", "property": "point defect", "of": {"defect": "Ge on P's site", "site": ["P", "8b", 0.1892, 0.708, 0.4343]}, "method": {"name": "DD-RSH-CAM supercell at one k-point, with the atoms held where r²SCAN left them after a search in PBEsol, and corrected for its size", "program": "VASP 6.6.1, with our DFT code for the band gap and the permittivities, and pydefect 0.10.1 for the correction", "known_error": "Four deep acceptors' levels were 0.4 to 1.2 eV deeper than measured."}, "notes": ["VASP then ran DD-RSH-CAM on three of the defect's structures and on the perfect cell, with the atoms held. Those are the states that were stable in r²SCAN or might become so, and the hybrid hasn't tested any other charge. The valence-band top is the perfect cell's highest level, moved by r²SCAN's step from its k-point to the true top, and the gap of 1.8 eV is DD-RSH-CAM's by our DFT code. These values leave out spin–orbit coupling, which hardly changes the ground state's gap. DD-RSH-CAM's share of exact exchange falls from 100% at short range to 8% at long range, which is the inverse of the crystal's electronic permittivity, and is half way between at 0.4 Å.", "Only the nearest neighbours are listed, so longer bonds may be left out.", "The remaining notes are on the crystal's structure and ground state.", "The gap in r²SCAN is typically 20 to 30% too narrow, by our tests."], "caution": "Some of these results are doubtful; see the notes after them.", "values": {"host_band_gap_eV": 1.78, "stable_charges": [0, -1], "further_charges_may_be_stable": true, "transition_levels": [{"charges": "0/-1", "above_valence_band_eV": 0.44, "below_conduction_band_eV": 1.33}]}, "structure": {"cell": {"a": 5.291, "c": 19.747}, "sites": [["Hg", "8b", 0.1294, 0.3486, 0.2047], ["P", "8b", 0.0181, 0.0192, 0.6257], ["P", "8b", 0.1892, 0.708, 0.4343]], "relaxed_in": "r²SCAN", "starting_structure": "a guess, made by putting other elements into another crystal's structure, and relaxing or resizing it with learned potentials"}, "ground_state": {"method": "r²SCAN", "program": "our DFT code", "energy_above_hull_meV_per_atom": 0, "magnetic_order": "none"}, "notes_on_the_results": {"notes": ["Charges from +1 to −1 were calculated, in a supercell of 96 atoms whose images lie 10.6 Å apart. There, at one mean-value k-point, away from Γ, VASP relaxed ten defect structures with PBEsol, and then, with r²SCAN, the best at each charge that the defect held. A relaxation stops, often at its first step in the second functional, once it is predicted to gain under 4 meV more in the first or 8 meV in the second, and that gain is counted. One that runs out of steps may have up to 50 meV left. The size correction (after Kumagai and Oba) uses a static permittivity of 15.4 to 15.8 by axis. Of two sites it is on the one that is lowest at a charge of −1, by 0.08 eV in PBEsol. Its other charges were started only there, and on another site its levels may differ.", "A charge of +1 isn't counted, since its last carriers may belong to the host, and stay near the defect only in so small a cell. But it may be a real state of the defect.", "As the Fermi level rises through the gap, the defect's charge seems to go from +1 to 0, then −1. (+1/0) isn't settled, and came out 0.18 eV above the valence-band top and 1.60 eV below the conduction-band bottom. (0/−1) lies 0.44 eV above the valence-band top and 1.33 eV below the conduction-band bottom.", "Counting from the valence-band top, the study from r²SCAN's energies, in HSE06's gap of 1.8 eV, has (0/−1) at 0.45 eV. That puts (0/−1) 1.37 eV below HSE06's conduction-band bottom.", "At a charge of −1, it has 2 P at 2.32 Å and 2 Hg at 2.50 Å, where P had 2 P at 2.17 to 2.21 Å and 2 Hg at 2.51 to 2.57 Å. At a charge of 0, with one unpaired electron, it has 2 P at 2.32 Å and 2 Hg at 2.59 Å, where P had 2 P at 2.17 to 2.21 Å and 2 Hg at 2.51 to 2.57 Å. At a charge of +1, it has 2 P at 2.31 Å and 2 Hg at 2.62 to 2.69 Å, where P had 2 P at 2.17 to 2.21 Å and 2 Hg at 2.51 to 2.57 Å.", "Another form of this crystal is 3 meV per atom lower, so this one may be unstable to a distortion that this supercell can't hold."]}, "run_times": {"this_property": ["Our DFT code, r²SCAN DFPT permittivity and Born charges with their ground state (24 atoms, 50 k-points, further k-points of its own for the field's response): 69 s on 16 vCPUs (AMD EPYC).", "Our DFT code, RPA@r²SCAN dielectric matrix at one q-point with its ground state (24 atoms, 4 k-points, 2,306 empty bands, 100 eV screening cutoff): 2.0 min on 16 vCPUs (AMD EPYC).", "Our DFT code, DD-RSH-CAM single point (24 atoms, 36 k-points): 3.6 min on 32 vCPUs (Intel Xeon).", "Our DFT code, DD-RSH-CAM's screened stand-in single point with band energies (24 atoms, 36 k-points, bands at 2 k-points): 3.6 min on 32 vCPUs (Intel Xeon).", "Our DFT code, r²SCAN single point (24 atoms, 18 k-points): 10 s on 4 vCPUs (AMD EPYC).", "Our DFT code, HSE06 single point with band energies (24 atoms, 36 k-points, bands at 2 k-points): 2.8 min on 32 vCPUs (Intel Xeon).", "Our DFT code, r²SCAN single point with band energies (24 atoms, 36 k-points, bands at 4 k-points): 19 s on 4 vCPUs (AMD EPYC).", "Our DFT code, r²SCAN DFPT Γ-point phonons, permittivity and Born charges with their ground state (24 atoms, 50 k-points, further k-points of its own for the field's response): 3.1 min on 16 vCPUs (AMD EPYC).", "pydefect, finite-size charge corrections, 11 runs: 2 to 3 s each on 4 vCPUs, summing to 25 s.", "Its runs, timed or not, include those on the perfect crystal, and the semilocal search for the defect's structures."]}}